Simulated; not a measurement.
{"formula": "Ba3LaRuIrO9", "space_group": "P6_3mc", "property": "Mössbauer parameters", "of": {"nucleus": "99Ru"}, "method": {"name": "r²SCAN", "program": "dft", "known_error": "In our tests its isomer shifts missed 11 measured ones by 0.06 mm/s on average, of a range of 1.9."}, "notes": ["The parameters are for atoms at rest. Velocities are for the γ ray of 89.4 keV. The coupling is eQVzz, for the excited level's tabulated quadrupole moment Q of +231 mb (Stone, IAEA, INDC(NDS)-0833, 2021).", "The hyperfine field rests on the calculated magnetic order, leaves out its orbital and dipolar parts, which can be as large, and isn't given as a value. In our tests on two oxides, with parallel spins, it was 0.9 and 2.9 times the measured one.", "The isomer shift is against Ru metal, from the density at the nucleus by a straight line that is fitted to the measured shifts of 11 sites. Four of those are complex ions, which we calculated in salts of our own choice. We haven't compared this nucleus's calculated couplings with measured ones.", "Spin–orbit coupling is left out, which can move the gradients at and beside Ir. In our tests it moved some heavy elements' by next to nothing, and Bi's in Bi₂Se₃ by over half.", "The gradients are those of the magnetic state, whose order, uneven filling of the orbitals or slight distortion can give a site a gradient or an asymmetry that the structure's symmetry forbids.", "The gradient at Ru depends on how its open d shell is filled, which spin–orbit coupling, left out here, can change. In our tests on four salts of Fe with nearly degenerate d orbitals, the splittings were mostly 1.6 to 3 times too large.", "The remaining notes are on the crystal's structure and ground state.", "The magnetic orders were compared without spin–orbit coupling, which is strong on Ru, and can change which is lowest.", "r²SCAN can choose the wrong magnetic order, or give one to a crystal that really has none."], "caution": "The crystal's structure or ground state is in some doubt; see the notes after the results.", "structure": {"cell": {"a": 5.953, "c": 15.048}, "sites": [["Ba", "2a", 0, 0, 0], ["Ba", "2b", "1/3", "2/3", 0.1397], ["Ba", "2b", "1/3", "2/3", 0.8528], ["La", "2a", 0, 0, 0.2476], ["Ru", "2b", "1/3", "2/3", 0.4169], ["Ir", "2b", "1/3", "2/3", 0.5815], ["O", "6c", 0.1795, 0.8205, 0.3466], ["O", "6c", 0.1788, 0.8212, 0.6566], ["O", "6c", 0.4915, 0.5085, 0.4974]], "relaxed_in": "r²SCAN", "starting_structure": "a calculated one from the Materials Project"}, "values": {"sites": {"Ru": {"isomer_shift_mm_per_s": 0.06, "quadrupole_coupling_mm_per_s": 0.11, "Vzz_1e21_V_per_m2": 1.46, "asymmetry": 0.04, "Vzz_axis": "along c", "contact_hyperfine_field_T": null}}}, "ground_state": {"method": "r²SCAN", "program": "dft", "energy_above_hull_meV_per_atom": 3, "magnetic_order": "antiferromagnetic"}, "notes_on_the_results": {"notes": ["At Ru the calculation gives a contact hyperfine field of size 34.9 T.", "By Löwdin's projections, Ru's d orbitals hold 6.07 electrons, and dxy + dx²−y² − (dxz + dyz)/2 − dz² is −0.01, with z along the axis of Vzz. These counts move charge from anions to cations, so they compare only between sites with like neighbours, and to about 0.03 electron. A positive imbalance makes Vzz more positive, but uneven p orbitals, which aren't counted, often outweigh it.", "The remaining notes are on the crystal's structure and ground state.", "The ground state's band edges weren't searched for again with spin–orbit coupling, so its gap with that may be too wide.", "Without a U, the gap in r²SCAN of a compound with moments on an open d shell can be several times too narrow."]}, "run_times": {"this_property": ["r²SCAN single point with electric field gradients (60 atoms, 72 k-points, spin-polarised): 7.2 min on 16 vCPUs (AMD EPYC).", "r²SCAN single point (60 atoms, 72 k-points, spin-polarised): 8.3 min on 16 vCPUs (AMD EPYC).", "Together these used 4.1 vCPU-hours."]}}